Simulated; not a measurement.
{"formula": "C11H9NO4", "space_group": "P2_1", "property": "band gap under pressure", "method": {"name": "r²SCAN+rVV10, from cells of slightly less and more volume with the shape and atoms relaxed, at 0 K", "program": "dft", "known_error": "In our tests of r²SCAN on nine mostly stiff crystals without moments, the gap's dE/d ln V was on average 1.0 eV from the measured one and its dE/dP 7 meV per GPa, though a soft crystal's error per GPa can be many times that."}, "notes": ["Its molecules, chains or layers are only weakly bound to one another, so the modulus, and any slope per GPa, is rough.", "The remaining notes are on the crystal's structure and ground state.", "In a crystal of molecules, the gap in r²SCAN+rVV10 was typically 35 to 45% narrower than by G₀W₀ in our tests."], "caution": "Some of these results are doubtful; see the notes after them.", "values": {"gap_slope_with_pressure_meV_per_GPa": -59.9, "gap_slope_with_log_volume_eV": 0.82, "least_direct_gap_slope_with_log_volume_eV": 0.83, "hydrostatic_bulk_modulus_GPa": 13.7}, "structure": {"cell": {"a": 5.202, "b": 10.578, "c": 8.707, "beta": 102.62}, "sites": [["C", "2a", 0.0318, 0, 0.2972], ["C", "2a", 0.0182, 0.904, 0.7813], ["C", "2a", -0.0051, 0.5953, 0.5776], ["C", "2a", 0.0488, 0.3106, 0.1233], ["C", "2a", 0.1285, 0.7879, 0.0196], ["C", "2a", 0.1139, 0.4455, 0.3788], ["C", "2a", 0.2496, 0.9739, 0.8271], ["C", "2a", 0.2692, 0.0613, 0.6976], ["C", "2a", 0.2554, 0.6669, 0.6148], ["C", "2a", 0.3592, 0.858, 0.0652], ["C", "2a", 0.4222, 0.954, 0.9696], ["H", "2a", -0.0043, 0.5473, 0.8163], ["H", "2a", 0.0874, 0.7145, 0.0979], ["H", "2a", 0.1612, 0.1664, 0.4341], ["H", "2a", 0.1123, 0.4243, 0.7105], ["H", "2a", 0.2292, 0.9603, 0.3248], ["H", "2a", 0.229, 0.2564, 0.1591], ["H", "2a", 0.4288, 0.8028, 0.5341], ["H", "2a", 0.4894, 0.8376, 0.1775], ["H", "2a", 0.4014, 0.5104, -0.006], ["O", "2a", 0.2559, 0.7596, 0.5125], ["O", "2a", 0.3195, 0.4087, 0.4634], ["O", "2a", 0.439, 0.1372, 0.6884], ["O", "2a", 0.434, 0.6439, 0.7259], ["N", "2a", 0.0447, 0.0383, 0.5781]], "relaxed_in": "r²SCAN+rVV10", "starting_structure": "a measured one from the Crystallography Open Database"}, "ground_state": {"method": "r²SCAN+rVV10", "program": "dft", "energy_above_hull_meV_per_atom": 194, "band_gap_eV": 3.09, "magnetic_order": "none"}, "notes_on_the_results": {"notes": ["With 2% less and more volume (steps of 0.02 in ln V), and the shape and atoms relaxed, the pressure changes by +0.30 and −0.25 GPa, which is a bulk modulus of 13.7 GPa. Each 1% of volume changes a by 0.34%, b by 0.00% and c by 0.74%, and the angles too.", "The r²SCAN+rVV10 gap changes by −16 meV when squeezed and by +16 meV when stretched, so dE/d ln V is 0.82 eV and dE/dP is −59.9 meV per GPa.", "The least direct gap changes by −18 meV when squeezed and by +16 meV when stretched, so its dE/d ln V is 0.83 eV and its dE/dP is −60.5 meV per GPa.", "A slope of under 1 eV in the volume is within the method's error, so even its sign is unsure.", "The remaining notes are on the crystal's structure and ground state.", "Its volume ends 9% smaller than in the measured structure from which it began. The calculation leaves out thermal and zero-point expansion."]}, "run_times": {"this_property": ["r²SCAN+rVV10 relaxation in a fixed cell, 9 runs (50 atoms, 84 k-points): from 36 s (1 step) to 2.4 min (8 steps) on 16 vCPUs (Intel Xeon), summing to 12 min.", "r²SCAN+rVV10 single point with band energies, 3 runs (50 atoms, 24 k-points, bands at 38 k-points): 18 to 22 s each on 16 vCPUs (Intel Xeon), summing to 62 s.", "Together these used 3.6 vCPU-hours."]}}